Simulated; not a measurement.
{"material": "amorphous SiO₂/largely crystalline HfO₂ with an oxide layer of 75% Ge and 25% In", "family": "dipole layers between amorphous silica and largely crystalline hafnia", "design": {"dopant": "In", "codopant": "Ge", "share": 75}, "added_cations_1e14_per_cm2": {"Ge": 5.44, "In": 1.81}, "method": "Learned potentials made this structure. NEP89 quenched the two films, and PET-MAD relaxed them, and then, with every mass set to 25 u, melted the middle of the stack at 5000 K, held it at 3200 K for 4.5 ps, cooled it to 1400 K in 9 ps and then to 100 K, and relaxed it. r²SCAN at 500 eV (PAW, Γ point, dipole correction) then relaxed it for up to 12 steps, towards 0.12 eV/Å. Atoms tagged 0 stayed where the potentials put them, and those tagged 2 moved as one body. The undoped stacks' and crystalline oxides' values were calculated beforehand in the DFT code, with the same PAW files. A threshold shift is the vacuum step of a blank, which is the same stack with a layer of HfO₂, less this stack's.", "check_against_measurements": "This method missed its check: for six elements, differences between mean shifts were 0.32 V off, where 0.25 was allowed and predicting no change gives 0.44. That supports a large change's direction, and not its size. The other quantities are unchecked. No measured shift was compared for Ge. No measured shift was compared for In.", "limits": "There is no silicon channel, gate metal or fixed charge, and the layer was put at the interface by hand. The potentials have no explicit long-range electrostatics. PET-MAD's energies favour large dipoles more than r²SCAN's do, so it probably exaggerates differences between layers. The slab's free faces can set its gap. The melt's height is fixed by an assumed volume for each oxide, which the added thickness mostly repeats.", "note": "This is one small glass. Its step scatters from glass to glass by 0.6 to 1.2 V, depending on the layer, so only the mean of many is a prediction. A state's shares are as the DFT code divides it among the atoms, and another division would give other shares.", "zero_of_the_shifts": "The blank only adds HfO₂ to HfO₂, which should shift nothing, yet its vacuum step lies 0.26 ± 0.05 V from that of the stack with no layer, for an unknown cause. So the zero of these shifts is unsure by about that much, and those from the blank were mostly more negative than the measured ones. This layer's mean shift is negative from the blank and positive from the stack with no layer, so the calculation doesn't show which way it moves a threshold.", "threshold_shift_of_all_cells_V": {"mean": -0.107, "standard_error": 0.071, "cells": 124, "mean_from_the_stack_with_no_layer": 0.168}, "r2SCAN": {"vacuum_step_hafnia_less_silica_eV": -1.947, "slab_gap_eV": 4.01, "highest_filled_state_shares": {"O": 0.95, "Si": 0.01, "Hf": 0.02, "Ge": 0.02, "In": 0.0}, "lowest_empty_state_shares": {"O": 0.56, "Si": 0.02, "Hf": 0.17, "Ge": 0.12, "In": 0.14}, "threshold_shift_V": -0.056, "largest_force_left_eV_per_angstrom": 0.09, "dopants": {"Ge": {"effective_coordination_number": 4.9, "oxygen_bond_angstrom": 1.83, "share_of_its_oxygens_on_Si": 0.24, "share_of_its_oxygens_on_Hf": 0.68}, "In": {"effective_coordination_number": 5.03, "oxygen_bond_angstrom": 2.125, "share_of_its_oxygens_on_Si": 0.25, "share_of_its_oxygens_on_Hf": 0.75}}, "Si_O_Si_bridges": 42, "oxygens_on_one_Si": 12, "O_O_bonds": 0}, "structure_from_the_learned_potentials": {"cell_angstrom": [10.5, 10.5, 30.0], "elements": "O O Si O Si Si Si O O O O Si O O O O O O O Si O Si O Si O Si Si O O Si O Si O O O O O Si O O Si O Si Si O O Si O O O O Si Si O O O Si O Si O O O O O O O O Si O Si Si O Hf O O Hf O Hf O O Hf O Hf O O O O O Hf Hf O O Hf O O O O Hf O O Hf O O O O O O O Hf Hf O O O O Hf O Hf O Hf Hf O O Hf Hf Hf O O Hf O O Hf O Hf O O O O Hf O Hf O O O O O O O O O O O Ge O O O In Ge In Ge Ge O O Ge O O Ge O", "tags": "01110001101101101001010101101101101111000100010111111011000110001001110122111111122221211221121121211211112212212122222112221121222221112211212111111111111111111111111", "positions_angstrom": [[1.367, 3.552, 9.335], [1.142, 4.668, 14.334], [6.712, 5.12, 9.907], [3.274, 3.959, 11.327], [2.68, 0.043, 7.54], [1.785, 3.06, 7.838], [7.221, 2.867, 6.223], [4.875, 9.746, 13.269], [8.992, 9.243, 11.247], [1.906, 1.447, 7.771], [6.933, 0.269, 11.831], [4.894, 8.388, 14.203], [5.672, 4.278, 8.926], [9.63, 9.747, 14.424], [4.984, 7.164, 13.115], [3.459, 10.0, 8.886], [3.079, 2.908, 13.696], [0.466, 3.497, 6.913], [2.461, 7.602, 8.865], [2.674, 3.963, 17.448], [6.526, 1.433, 5.822], [10.081, 5.096, 14.544], [8.234, 2.994, 7.576], [7.456, 9.554, 10.904], [9.153, 5.465, 6.846], [5.294, 7.384, 11.543], [10.205, 2.103, 12.074], [6.089, 9.77, 7.056], [10.24, 1.005, 10.872], [5.789, 0.548, 12.955], [8.081, 5.749, 9.164], [10.442, 9.889, 10.99], [0.551, 3.427, 11.692], [5.876, 3.805, 6.436], [4.274, 4.311, 17.632], [10.027, 6.507, 15.369], [5.642, 6.068, 10.686], [1.884, 3.228, 10.805], [10.291, 7.312, 8.159], [7.688, 7.738, 7.634], [4.943, 3.433, 7.747], [0.256, 1.41, 13.428], [8.811, 6.591, 7.966], [9.366, 3.856, 6.693], [3.839, 0.305, 6.392], [3.963, 8.172, 10.979], [5.399, 0.698, 6.788], [2.482, 1.749, 11.287], [9.302, 5.157, 13.083], [6.634, 8.265, 11.363], [3.674, 5.204, 15.028], [2.569, 4.018, 14.74], [8.135, 4.108, 12.55], [5.242, 8.067, 8.846], [7.447, 4.341, 11.116], [2.441, 3.117, 16.112], [3.756, 8.474, 9.417], [8.5, 3.417, 5.304], [6.584, 8.789, 8.223], [4.965, 1.781, 12.295], [9.255, 4.039, 15.434], [1.533, 9.385, 7.243], [3.312, 3.668, 7.536], [7.314, 9.8, 9.272], [6.432, 0.977, 14.373], [0.505, 9.265, 9.636], [5.182, 1.82, 7.979], [0.484, 10.33, 13.737], [8.73, 2.597, 12.424], [3.592, 2.568, 12.219], [1.046, 8.33, 8.422], [0.842, 9.593, 12.334], [8.426, 9.59, 23.162], [4.928, 0.526, 24.689], [8.561, 6.784, 20.792], [10.153, 8.172, 20.583], [10.327, 9.663, 19.17], [6.506, 8.233, 17.096], [8.503, 9.276, 21.135], [4.833, 9.283, 20.912], [8.436, 5.374, 19.415], [10.173, 5.458, 22.88], [1.421, 4.339, 23.166], [3.176, 0.202, 22.877], [3.174, 5.45, 22.871], [4.104, 0.465, 16.21], [10.176, 0.208, 22.869], [5.009, 6.627, 17.217], [5.145, 5.623, 19.105], [6.675, 6.926, 24.262], [1.423, 0.524, 24.69], [6.214, 8.313, 15.158], [3.202, 2.466, 20.591], [1.421, 2.967, 24.64], [0.842, 8.467, 16.736], [10.044, 4.095, 19.166], [4.92, 2.968, 24.644], [3.26, 9.347, 16.866], [3.173, 2.924, 22.684], [1.762, 0.274, 17.61], [5.707, 1.501, 16.528], [8.422, 5.778, 24.696], [3.318, 0.638, 19.582], [6.93, 6.885, 18.866], [10.082, 6.606, 18.569], [1.419, 3.959, 21.069], [10.174, 8.181, 22.683], [6.674, 8.179, 22.679], [6.807, 8.09, 20.617], [10.175, 6.928, 24.268], [4.924, 5.777, 24.685], [2.534, 8.748, 18.916], [10.176, 2.932, 22.682], [6.763, 4.274, 19.032], [3.175, 6.923, 24.259], [3.174, 8.176, 22.675], [10.176, 1.675, 24.264], [6.676, 0.207, 22.872], [6.675, 1.673, 24.267], [10.104, 2.696, 20.604], [8.337, 4.044, 21.056], [8.426, 0.525, 24.69], [1.424, 9.59, 23.161], [3.175, 1.673, 24.268], [1.28, 5.29, 19.408], [4.787, 3.938, 20.72], [8.424, 8.22, 24.636], [3.146, 7.764, 20.576], [4.924, 8.218, 24.633], [8.426, 2.966, 24.638], [4.924, 4.335, 23.165], [6.675, 5.454, 22.874], [8.425, 4.342, 23.168], [5.511, 3.339, 15.701], [9.667, 0.662, 16.844], [6.8, 9.727, 19.419], [1.427, 8.218, 24.634], [4.926, 9.589, 23.161], [5.128, 1.414, 20.944], [6.588, 2.734, 20.408], [1.427, 5.777, 24.691], [7.034, 10.336, 16.848], [6.67, 2.928, 22.687], [8.429, 1.698, 19.944], [3.638, 8.323, 15.216], [2.419, 3.312, 18.904], [1.533, 10.317, 14.996], [5.124, 6.85, 20.722], [1.201, 6.827, 20.747], [5.771, 1.575, 18.605], [4.886, 9.225, 18.061], [0.536, 10.201, 16.471], [7.679, 2.277, 16.257], [8.548, 8.258, 17.103], [3.185, 6.033, 19.488], [8.479, 0.123, 18.522], [1.604, 10.319, 19.432], [8.258, 0.496, 15.21], [7.457, 3.818, 15.404], [10.003, 7.33, 16.891], [6.866, 5.364, 16.115], [7.016, 4.009, 13.699], [5.097, 0.063, 19.568], [1.107, 1.4, 20.292], [1.688, 5.233, 17.442], [5.068, 5.093, 16.13], [1.488, 9.352, 21.066]]}, "structure_after_r2SCAN": {"cell_angstrom": [10.5, 10.5, 30.0], "elements": "O O Si O Si Si Si O O O O Si O O O O O O O Si O Si O Si O Si Si O O Si O Si O O O O O Si O O Si O Si Si O O Si O O O O Si Si O O O Si O Si O O O O O O O O Si O Si Si O Hf O O Hf O Hf O O Hf O Hf O O O O O Hf Hf O O Hf O O O O Hf O O Hf O O O O O O O Hf Hf O O O O Hf O Hf O Hf Hf O O Hf Hf Hf O O Hf O O Hf O Hf O O O O Hf O Hf O O O O O O O O O O O Ge O O O In Ge In Ge Ge O O Ge O O Ge O", "tags": "01110001101101101001010101101101101111000100010111111011000110001001110122111111122221211221121121211211112212212122222112221121222221112211212111111111111111111111111", "positions_angstrom": [[1.367, 3.552, 9.335], [0.975, 4.577, 14.333], [6.725, 5.092, 9.904], [3.222, 3.925, 11.367], [2.68, 0.043, 7.54], [1.785, 3.06, 7.838], [7.221, 2.867, 6.223], [4.807, 9.678, 13.262], [8.96, 9.203, 11.239], [1.906, 1.447, 7.771], [6.873, 0.231, 11.838], [4.798, 8.318, 14.191], [5.672, 4.278, 8.926], [9.553, 9.775, 14.451], [4.945, 7.102, 13.104], [3.459, 10.0, 8.886], [2.946, 2.823, 13.686], [0.466, 3.497, 6.913], [2.461, 7.602, 8.865], [2.479, 3.795, 17.435], [6.526, 1.433, 5.822], [9.918, 5.002, 14.544], [8.234, 2.994, 7.576], [7.427, 9.533, 10.903], [9.153, 5.465, 6.846], [5.28, 7.346, 11.54], [10.17, 2.068, 12.1], [6.089, 9.77, 7.056], [10.185, 0.968, 10.901], [5.709, 0.488, 12.948], [8.081, 5.749, 9.164], [10.41, 9.855, 10.995], [0.484, 3.4, 11.679], [5.876, 3.805, 6.436], [4.08, 4.148, 17.615], [9.819, 6.391, 15.4], [5.666, 6.026, 10.709], [1.834, 3.218, 10.813], [10.291, 7.312, 8.159], [7.688, 7.738, 7.634], [4.943, 3.433, 7.747], [0.287, 1.38, 13.432], [8.811, 6.591, 7.966], [9.366, 3.856, 6.693], [3.839, 0.305, 6.392], [3.954, 8.139, 10.972], [5.399, 0.698, 6.788], [2.413, 1.72, 11.252], [9.165, 5.112, 13.079], [6.609, 8.24, 11.36], [3.483, 5.107, 15.038], [2.396, 3.915, 14.728], [8.043, 4.024, 12.546], [5.242, 8.067, 8.846], [7.443, 4.234, 11.07], [2.246, 2.986, 16.08], [3.756, 8.474, 9.417], [8.5, 3.417, 5.304], [6.584, 8.789, 8.223], [4.875, 1.716, 12.296], [9.083, 3.913, 15.383], [1.533, 9.385, 7.243], [3.312, 3.668, 7.536], [7.314, 9.8, 9.272], [6.317, 0.912, 14.382], [0.505, 9.265, 9.636], [5.182, 1.82, 7.979], [0.432, 10.298, 13.749], [8.695, 2.528, 12.501], [3.508, 2.511, 12.222], [1.046, 8.33, 8.422], [0.78, 9.543, 12.355], [8.203, 9.34, 23.163], [4.705, 0.275, 24.69], [8.343, 6.566, 20.804], [9.941, 7.95, 20.578], [10.127, 9.441, 19.174], [6.304, 8.113, 17.129], [8.29, 9.062, 21.127], [4.62, 9.074, 20.908], [8.219, 5.17, 19.424], [9.95, 5.208, 22.882], [1.198, 4.089, 23.167], [2.953, -0.048, 22.879], [2.951, 5.199, 22.872], [3.937, 0.363, 16.225], [9.953, -0.043, 22.871], [4.809, 6.488, 17.217], [4.938, 5.437, 19.098], [6.453, 6.675, 24.264], [1.201, 0.274, 24.692], [6.08, 8.232, 15.191], [2.992, 2.267, 20.582], [1.198, 2.716, 24.642], [0.629, 8.336, 16.71], [9.836, 3.912, 19.181], [4.698, 2.717, 24.645], [3.065, 9.24, 16.814], [2.95, 2.673, 22.685], [1.56, 0.104, 17.622], [5.53, 1.406, 16.543], [8.2, 5.528, 24.698], [3.101, 0.438, 19.608], [6.724, 6.702, 18.866], [9.869, 6.44, 18.575], [1.208, 3.727, 21.065], [9.951, 7.931, 22.685], [6.452, 7.929, 22.681], [6.59, 7.885, 20.609], [9.952, 6.678, 24.27], [4.702, 5.526, 24.687], [2.334, 8.548, 18.904], [9.953, 2.681, 22.684], [6.546, 4.086, 19.047], [2.953, 6.672, 24.26], [2.952, 7.925, 22.676], [9.953, 1.424, 24.265], [6.454, -0.044, 22.874], [6.453, 1.422, 24.269], [9.892, 2.492, 20.6], [8.121, 3.825, 21.059], [8.203, 0.274, 24.691], [1.202, 9.339, 23.163], [2.952, 1.422, 24.27], [1.079, 5.087, 19.412], [4.568, 3.722, 20.724], [8.201, 7.969, 24.637], [2.928, 7.56, 20.568], [4.701, 7.967, 24.634], [8.204, 2.716, 24.639], [4.701, 4.084, 23.166], [6.453, 5.204, 22.875], [8.202, 4.091, 23.169], [5.338, 3.238, 15.658], [9.498, 0.541, 16.891], [6.585, 9.514, 19.397], [1.204, 7.968, 24.636], [4.703, 9.338, 23.163], [4.928, 1.198, 20.959], [6.372, 2.52, 20.404], [1.204, 5.527, 24.693], [6.854, 10.244, 16.86], [6.447, 2.677, 22.688], [8.216, 1.497, 19.943], [3.511, 8.242, 15.166], [2.227, 3.122, 18.885], [1.44, 10.204, 15.04], [4.916, 6.65, 20.716], [0.983, 6.609, 20.753], [5.548, 1.412, 18.623], [4.668, 9.098, 18.04], [0.341, 10.073, 16.448], [7.505, 2.216, 16.296], [8.354, 8.149, 17.161], [2.982, 5.82, 19.516], [8.294, -0.087, 18.54], [1.397, 10.107, 19.424], [8.116, 0.453, 15.254], [7.278, 3.721, 15.371], [9.798, 7.205, 16.922], [6.685, 5.258, 16.103], [6.878, 3.918, 13.652], [4.877, -0.132, 19.562], [0.871, 1.188, 20.269], [1.494, 5.068, 17.452], [4.884, 4.973, 16.118], [1.277, 9.131, 21.068]]}, "run_times": ["melt and quench of 2 cells with the learned potential PET-MAD, 64 runs (167 atoms): 2,345 to 8,513 s each on 4 vCPUs (AMD EPYC, Intel Xeon).", "r²SCAN relaxation, 126 runs (167 atoms): 116 to 744 s each on 16 vCPUs (AMD EPYC, Intel Xeon).", "HSE06 single point, 4 runs (167 atoms): 436 to 985 s each on 16 vCPUs (AMD EPYC, Intel Xeon).", "r²SCAN relaxation (167 atoms): 988 s on 16 vCPUs (Intel Xeon)."]}